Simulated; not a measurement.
{"formula": "U2Ir3Si5", "space_group": "Ibam", "property": "electric field gradients and quadrupole couplings", "method": {"name": "r²SCAN", "program": "dft", "known_error": "These runs use the DFT code's usual PAW data, as the ground state did."}, "notes": ["The gradients are for atoms at rest. Vzz is the tensor's principal value of largest size. A coupling is the size of eQVzz/h, for the isotope's tabulated quadrupole moment Q (Stone, IAEA, INDC(NDS)-0833, 2021). A site's number counts its element's sites in the structure's order.", "Spin–orbit coupling is left out, which can move the gradients at and beside U and Ir. In our tests it moved some heavy elements' by next to nothing, and Bi's in Bi₂Se₃ by over half.", "The gradients are those of the magnetic state, whose order, uneven filling of the orbitals or slight distortion can give a site a gradient or an asymmetry that the structure's symmetry forbids. Where it makes a site's atoms differ, the largest is given. An NQR line leaves out the hyperfine field of that order, which would split it.", "The remaining notes are on the crystal's structure and ground state.", "A partly filled 5f shell has several states in r²SCAN, and a calculation can end in one that is up to 0.1 eV per atom above the lowest, with another gap and another ranking of the magnetic orders. In our tests, r²SCAN's volumes for metals with moments on uranium ran from 4% too small to 7% too large.", "DFT can miss strong correlation in the 5f bands of uranium, so the real states at the Fermi level may be quite different.", "r²SCAN can give a metal moments that are too large, or that the real one lacks, and can choose the wrong order."], "caution": "Some of these results are doubtful; see the notes after them.", "structure": {"cell": {"a": 9.923, "b": 11.421, "c": 5.923}, "sites": [["U", "8j", 0.2264, 0.3678, 0], ["Ir", "4a", 0, 0, 0.25], ["Ir", "8j", 0.1139, 0.6403, 0], ["Si", "4b", 0.5, 0, 0.25], ["Si", "8g", 0, 0.2265, 0.25], ["Si", "8j", 0.1532, 0.1065, 0]], "relaxed_in": "r²SCAN", "starting_structure": "a calculated one from the Open Quantum Materials Database"}, "values": {"sites": {"U": {"Vzz_1e21_V_per_m2": null}, "Ir1": {"Vzz_1e21_V_per_m2": 23.4, "asymmetry": 0.8, "Vzz_axis": "along c", "isotope": "191Ir", "quadrupole_coupling_size_MHz": 461, "highest_NQR_line_MHz": 254}, "Ir2": {"Vzz_1e21_V_per_m2": -6.88, "asymmetry": 0.25, "Vzz_axis": "at 31° to its shortest bond (to Si)", "isotope": "191Ir", "quadrupole_coupling_size_MHz": 136, "highest_NQR_line_MHz": 68.6}, "Si1": {"Vzz_1e21_V_per_m2": 1.56, "asymmetry": 0.81}, "Si2": {"Vzz_1e21_V_per_m2": -2.7, "asymmetry": 0.96}, "Si3": {"Vzz_1e21_V_per_m2": -3.29, "asymmetry": 0.79}}}, "ground_state": {"method": "r²SCAN", "program": "dft", "energy_above_hull_meV_per_atom": 0, "magnetic_order": "antiferromagnetic"}, "notes_on_the_results": {"notes": ["In 10²¹ V/m², Vzz comes out as −15.4 (asymmetry 0.46) at U. That isn't given as a value, since the f shell may be partly filled, and this calculation can't be relied on for which of its orbitals are filled.", "By Löwdin's projections in the DFT code, Ir1's d orbitals hold 8.03 electrons, and dxy + dx²−y² − (dxz + dyz)/2 − dz² is +0.11, with z along the axis of Vzz; Ir2's d orbitals hold 8.03 electrons, and dxy + dx²−y² − (dxz + dyz)/2 − dz² is 0.00, with z along the axis of Vzz. These counts move charge from anions to cations, so they compare only between sites with like neighbours, and to about 0.03 electron. A positive imbalance makes Vzz more positive, but uneven p orbitals, which aren't counted, often outweigh it.", "The gradient at Ir1 and Ir2 is less sure than the known error says.", "At Si1, Si2 and Si3, a coarser mesh of k-points may change the gradient by up to a quarter, or by 0.04 × 10²¹ V/m² where it is small.", "Where the asymmetry is near 1, Vzz's sign and axis say little.", "The remaining notes are on the crystal's structure and ground state.", "The ground state's moments on uranium are the spins alone, without the orbital moments that spin–orbit coupling brings. The real moments on uranium, and their order, may be quite different, and in many such metals they vanish.", "Against the structure on which the magnetic orders were first compared, the lowest one's relaxation strains the crystal by up to 1.3% and shifts atoms by up to 0.06 Å."]}, "run_times": {"this_property": ["r²SCAN single point with electric field gradients (20 atoms, 576 k-points, spin-polarised): 8.4 min on 16 vCPUs (Intel Xeon).", "r²SCAN single point with electric field gradients on a coarser k-mesh as a check (20 atoms, 288 k-points, spin-polarised): 5.0 min on 16 vCPUs (Intel Xeon).", "r²SCAN single point (20 atoms, 288 k-points, spin-polarised): 12 min on 16 vCPUs (AMD EPYC).", "Together these used 6.7 vCPU-hours."]}}